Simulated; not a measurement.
{"formula": "Sr3GeO5", "space_group": "P4/ncc", "property": "Bader charges", "method": {"name": "r²SCAN, with Bader's analysis of the density", "program": "our DFT code", "known_error": "In our tests on over 100 crystals, our DFT code's and VASP's mean charges of an element differed by 0.01 e in the median, and by about 0.3 e at most, in perchlorates, where our DFT code's match a calculation with all the electrons."}, "notes": ["Sites are numbered by element in the order of the structure's list, and are given only where an element's atoms differ by 0.05 e or more.", "A Bader charge is not an oxidation state: in a salt it's usually smaller, and in an alloy it also counts how the atoms share the space.", "Our own script averages the atoms' charges, and gives any maximum of the density on a bond between two like atoms of a non-metal or metalloid to those atoms.", "The remaining notes are on the crystal's structure and ground state.", "The gap in r²SCAN is typically 20 to 30% too narrow, by our tests."], "caution": "The crystal's structure or ground state is in some doubt; see the notes after the results.", "structure": {"origin_choice": 2, "cell": {"a": 7.073, "c": 11.117}, "sites": [["Sr", "4c", 0.25, 0.25, -0.0114], ["Sr", "8f", 0.0559, 0.9441, 0.25], ["Ge", "4b", 0.75, 0.25, 0], ["O", "4c", 0.25, 0.25, 0.2079], ["O", "16g", 0.163, 0.5755, 0.4023]], "relaxed_in": "r²SCAN", "starting_structure": "a calculated one from the Materials Project"}, "values": {"mean_charges_e": {"Sr": 1.6, "Ge": 2.37, "O": -1.43}, "charges_of_unlike_sites_e": {"O1": -1.53, "O2": -1.41}, "mean_basin_volumes_Å3": {"Sr": 16.9, "Ge": 8.0, "O": 16.1}}, "ground_state": {"method": "r²SCAN", "program": "our DFT code", "energy_above_hull_meV_per_atom": 6, "magnetic_order": "none"}, "notes_on_the_results": {"notes": ["The remaining notes are on the crystal's structure and ground state.", "The crystal's relaxation moved far from the starting structure."]}, "run_times": {"this_property": ["Our DFT code, r²SCAN single point with Bader charges (36 atoms, 72 k-points): 15 s on 16 vCPUs (AMD EPYC)."]}}